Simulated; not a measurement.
{"formula": "SrMg2Au3", "space_group": "Cmcm", "property": "optical response and colour of a metal", "method": {"name": "r²SCAN", "program": "dft", "known_error": "In our tests on 21 metals, its reflectance near 633 nm missed the measured one by 4 percentage points in the median, but by 19 to 28 in copper, TiN and AuAl₂, and in an earlier test by 38 in VN."}, "notes": ["The spectrum is that of independent particles, without local fields or spin–orbit coupling. The free electrons' damping isn't calculated, but taken as 0.1 eV. The transitions between bands are smeared by 0.1 eV, and their lifetimes, which would smooth peaks and dips, are left out.", "A reflectance is a flat surface's at normal incidence, and the colour is that of its mirror reflection in daylight. They and ε are means over polarisations. The film is free-standing and has that mean ε, and the sunlight is AM1.5G. The sphere is far smaller than the wavelength, and a value for a range is a mean over photon energy.", "r²SCAN puts the filled d bands of Au too high, so any transitions from them begin too low, in a true metal by some tenths of an eV.", "The lowest plasmon is taken as the first energy at which ε₁ rises through zero with an ε₂ under 2, or under 5 if that zero is sharp. The strongest peak of energy loss can lie far higher. Over 8 eV ε₁ often grazes zero, so the plasmon can be many eV wide, and another zero could have counted. Its energy hasn't been tested against measurement."], "structure": {"cell": {"a": 11.224, "b": 8.264, "c": 5.897}, "sites": [["Sr", "4c", 0, 0.1715, 0.25], ["Mg", "8e", 0.2955, 0, 0], ["Au", "4c", 0, 0.5557, 0.25], ["Au", "8g", 0.1615, 0.8048, 0.25]], "relaxed_in": "r²SCAN", "starting_structure": "a calculated one from the Alexandria database"}, "values": {"unscreened_plasma_energy_of_free_electrons_eV": 4.44, "least_unscreened_plasma_energy_over_polarisations_eV": 4.17, "polarisation_of_plasmon_and_onset": "along b", "lowest_plasmon_eV": 8.37, "interband_onset_eV": null, "reflectance_percent": {"450 nm": 60, "550 nm": 66, "633 nm": 67, "650 nm": 68}, "permittivity_at_633_nm": {"ε1": -10, "ε2": 14}, "interband_ε2": {"0.5 eV": 70, "0.75 eV": 53, "1 eV": 45, "1.25 eV": 26, "1.5 eV": 18, "2 eV": 14, "3 eV": 6.3, "5 eV": 4.1}, "plasmonic_quality_−ε1/ε2_at_633_nm": 0.72, "colour_CIELAB": {"L*": 85, "a*": -2, "b*": 5, "C*": 5}, "sunlight_absorbed_by_an_opaque_piece_percent": 31, "daylight_through_a_10_nm_film_percent": 32, "width_of_hyperbolic_range_eV": 0.0, "absorption_of_a_small_sphere_in_water_um2_per_um3": {"400 to 700 nm": 26, "700 to 1350 nm": 4.6}, "mean_interband_ε2_from_800_to_2500_nm": 40}, "ground_state": {"method": "r²SCAN", "program": "dft", "energy_above_hull_meV_per_atom": 60, "magnetic_order": "none"}, "notes_on_the_results": {"notes": ["The free electrons' plasma energy is 4.44 eV (4.2 along a, 4.9 along b and 4.2 along c). The plasmon is given for light polarised along b, where the crystal conducts best. With the transitions between bands, the lowest plasmon lies at 8.37 eV, where that polarisation's ε₁ rises through zero and ε₂, with the free electrons' part, is 1.6. By axis, the lowest plasmons are: none under 8 eV along a, none under 8 eV along b and 7.93 eV along c.", "For light polarised along b, the ε₂ of the transitions between bands is already over 1 at 0.3 eV, the lowest energy that is looked at, so no onset is given. A clear window, in which it stays under 1 just above the plasmon, is looked for only where the plasmon lies under 5 eV.", "At 633 nm, by axis, ε is −13 + 9.9i along a, −8.5 + 14i along b and −9.0 + 18i along c. Depending on the polarisation, it reflects 74% along a, 63% along b and 64% along c, a contrast of 11 points.", "The absorption of a small sphere of it in water has no strong, clear peak between 0.5 and 5 eV, but rises to 99 μm² per μm³ by 5 eV. The sphere's plasmon needs ε₁ near −3.5 and a small ε₂."]}, "run_times": {"this_property": ["r²SCAN single point with independent-particle optics (12 atoms, 240 k-points, 120-point k-mesh for the optics, 176 bands, k·p interpolation between the k-points): 2.7 min on 4 vCPUs (Intel Xeon)."]}}